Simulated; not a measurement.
{"formula": "Ag4SiSe4", "space_group": "Cm", "property": "band gap", "method": {"name": "HSE06, without phonons or spin–orbit coupling, but for the values that name the coupling", "program": "dft", "known_error": "In our tests on 80 compounds of Cu or Ag, HSE06 missed the measured gap by 0.35 eV on average, and was usually too narrow."}, "notes": ["HSE06's band edges were sought on its k-mesh, at points where the ground state's bands lie at or near their edges, and where its own levels pointed to a narrower gap. So a place that symmetry doesn't fix is usually taken from those bands, and is only rough.", "Coordinates of k are in the reciprocal axes of the conventional cell."], "values": {"band_gap_eV": 0.96, "gap_type": "indirect", "valence_top_at": "near k = (0.78, 0, −0.62)", "conduction_bottom_at": "Γ", "least_direct_gap_eV": 1.41, "least_direct_gap_at": "Γ", "band_gap_with_spin_orbit_eV": 0.95}, "structure": {"cell": {"a": 9.113, "b": 9.029, "c": 6.656, "beta": 131.39}, "sites": [["Ag", "2a", 0, 0, 0], ["Ag", "2a", 0.2468, 0, 0.5721], ["Ag", "4b", 0.3015, 0.2133, 0.3019], ["Si", "2a", 0.5915, 0, 0.2852], ["Se", "2a", 0.5701, 0, 0.6115], ["Se", "2a", 0.9228, 0, 0.5276], ["Se", "4b", 0.4251, 0.2002, 0.0069]], "relaxed_in": "r²SCAN", "starting_structure": "a calculated one from the Alexandria database"}, "ground_state": {"method": "r²SCAN", "program": "dft", "energy_above_hull_meV_per_atom": 76, "band_gap_eV": 0.51, "magnetic_order": "none"}, "notes_on_the_results": {"notes": ["The gap with spin–orbit coupling is HSE06's, less the 0.01 eV that the coupling takes from the gap in r²SCAN on this structure."]}, "run_times": {"this_property": ["HSE06 single point with band energies (9 atoms, 75 k-points, bands at 7 k-points): 35 s on 16 vCPUs (AMD EPYC).", "HSE06 single point (9 atoms, 75 k-points): 28 s on 16 vCPUs (AMD EPYC).", "r²SCAN+SOC single point with band energies (9 atoms, 75 k-points, with a search for the band edges over many further k-points): 40 s on 16 vCPUs (AMD EPYC).", "Together these used 27 vCPU-minutes.", "Of these, the runs added for a study of the band edges with spin–orbit coupling (methods run: r²SCAN+SOC) used 11 vCPU-minutes.", "A calculation may also rest on runs that weren't added for it."]}}